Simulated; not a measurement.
{"formula": "Li2Cu2PoO6", "space_group": "C2/m", "property": "relaxed structure and formation energy", "method": {"name": "r²SCAN", "program": "our DFT code", "known_error": "On oxides and halides in our tests, it missed measured formation enthalpies by 0.07 eV per atom and volumes by 1% on average."}, "notes": ["A learned potential took the relaxation's first steps, and DFT finished it. No distortion of lower symmetry was looked for, except any that an order of spins or orbitals brings, so the crystal may be unstable against one.", "The values with spin–orbit coupling rest on a further run, with no atom moved and the spins started along c. All the others leave it out. In our tests on six compounds, our DFT code and VASP differed by 0.01 eV per atom on average in the coupling's effect on the formation energy.", "The hull is built from a list of measured and predicted phases of these elements, in the same method. Most of those were relaxed by a learned potential and then loosely by DFT, which in a few left the potential's cell as it was.", "In our tests the cohesive energies of 22 transition metals missed by 0.4 eV per atom on average, and a compound carries its elements' errors in proportion.", "Without spin–orbit coupling, which lowers free atoms of Tl, Pb, Bi and Po, the cohesive energy is too high.", "The density takes Po's mass number as 209.", "A label such as O1 counts that element's sites, in the structure's order.", "The formation energy is relative to bcc Li, fcc Cu, simple cubic Po and O₂ molecules.", "Our list of phases has no other structure of this formula, so none was compared.", "Nearly all the compounds of Po from which the hull is built are copies of like elements' compounds, so a missing competing phase is likelier than usual.", "Polonium has no stable isotope, so this crystal is radioactive.", "Its gap is called direct or indirect in the zone of the magnetic cell, which is twice as large as the crystal's primitive cell and folds its bands.", "r²SCAN can choose the wrong magnetic order, or give one to a crystal that really has none."], "caution": "Some of these results are doubtful; see the notes after them.", "values": {"formation_energy_eV_per_atom": -1.142, "energy_above_hull_meV_per_atom": 86, "cohesive_energy_eV_per_atom": 3.88, "band_gap_eV": 0.9, "gap_is_direct": false, "least_direct_gap_eV": 0.93, "density_g_per_cm3": 5.84, "volume_Å3_per_atom": 11.53, "magnetic_order": "antiferromagnetic", "kind_of_order_is_decided_in_this_method": true, "net_moment_μB_per_formula_unit": 0.0, "formation_energy_with_spin_orbit_eV_per_atom": -1.078, "band_gap_with_spin_orbit_eV": 0.93, "dimensions_of_bonding": 3, "is_polar": false, "nearest_neighbours_Å": {"Cu–O": 1.94, "Li–O": 2.0, "Po–O": 2.05}, "neighbours": {"Li": "6 O (2 at 2.00, 2 at 2.10 and 2 at 2.58 Å) [LiO₆ octahedron, uneven bonds, angles 76 to 123°]", "Cu": "6 O (2 at 1.94, 2 at 1.96 and 2 at 2.70 Å)", "Po": "6 O (4 at 2.05 and 2 at 2.09 Å) [PoO₆ octahedron, angles 81 to 99°]", "O1": "2 Cu at 1.96 Å, 1 Po at 2.09 Å and 2 Li at 2.58 Å", "O2": "2 Cu at 1.94 and 2.70 Å, 2 Li at 2.00 and 2.10 Å and 1 Po at 2.05 Å"}, "shortest_distances_of_other_pairs_Å": {"Cu–Cu": 2.86, "Li–Cu": 2.94, "Cu–Po": 2.98, "Li–Li": 2.98, "Li–Po": 3.31}, "lowest_mixture_of_other_formulas": [{"formula": "LiCuO2", "space_group": "P2_1/c", "share_of_atoms": 0.727, "formation_energy_eV_per_atom": -1.28, "structure_is_from": "OQMD"}, {"formula": "PoO2", "space_group": "Pbca", "share_of_atoms": 0.273, "formation_energy_eV_per_atom": -1.09, "structure_is_by_analogy": true}], "energy_above_that_mixture_meV_per_atom": 86}, "structure": {"cell": {"a": 5.824, "b": 8.816, "c": 5.457, "beta": 115.09}, "sites": [["Li", "4g", 0, 0.2133, 0], ["Cu", "4h", 0, 0.3379, 0.5], ["Po", "2c", 0, 0, 0.5], ["O", "4i", 0.2561, 0, 0.3229], ["O", "8j", 0.1868, 0.1775, 0.7487]], "relaxed_in": "r²SCAN", "before_relaxation": {"source": "a guess, made by putting other elements into another crystal's structure, with its cell estimated from like compounds, by learned potentials and a fit to DFT's volumes", "space_group": "C2/m", "cell": {"a": 5.792, "b": 8.924, "c": 5.442, "beta": 115.91}, "sites": [["Li", "4g", 0, 0.212, 0], ["Cu", "4h", 0, 0.3362, 0.5], ["Po", "2c", 0, 0, 0.5], ["O", "4i", 0.2625, 0, 0.325], ["O", "8j", 0.1871, 0.1808, 0.7494]]}}, "notes_on_the_results": {"notes": ["Through its 6 O, Li shares edges with 3 Li, 4 Cu and 2 Po, and corners with 4 Cu and 2 Po. Through its 6 O, Cu shares edges with 4 Li, 3 Cu and 3 Po, and corners with 4 Li. Through its 6 O, Po shares edges with 4 Li and 6 Cu, and corners with 4 Li.", "The PoO₂ in the mixture lies 73 meV per atom below a measured form, which is in space group Fm-3m (COD 1534201).", "The relaxed crystal is itself among the listed phases, one built by analogy with a form of Li₂Cu₂TeO₆.", "Spin–orbit coupling changes the gap by at most a third, and on average narrows the direct gaps by under a third of the least one, so the bands are taken not to be inverted by it.", "Without a U, the gap in r²SCAN of a compound with moments on an open d shell can be several times too narrow."]}, "run_times": {"relaxation_and_ground_state": ["The learned potential PET-MAD, first guess at the structure, which DFT may not use (11 atoms): 11 s on 4 vCPUs (Intel Xeon).", "Our DFT code, r²SCAN single point, 8 runs (11 atoms): from 15 s (150 k-points, light settings) to 71 s (150 k-points, spin-polarised, light settings) on 4 vCPUs (Intel Xeon), summing to 5.4 min.", "Our DFT code, r²SCAN single point, 15 runs (spin-polarised): from 13 s (22 atoms, 100 k-points, light settings) to 99 s (22 atoms, 192 k-points) on 16 vCPUs (Intel Xeon), summing to 8.1 min.", "Our DFT code, r²SCAN relaxation, 2 runs (spin-polarised): 78 s (22 atoms, 75 k-points, 5 steps) and 1.7 min (11 atoms, 150 k-points, 12 steps) on 16 vCPUs (Intel Xeon).", "Our DFT code, r²SCAN single point with band energies, 3 runs (22 atoms, spin-polarised): from 34 s (60 k-points, bands at 15 k-points) to 3.0 min (192 k-points, bands at 275 k-points) on 16 vCPUs (Intel Xeon), summing to 5.6 min.", "Our DFT code, r²SCAN+SOC single point with band energies, 2 runs (22 atoms, 60 k-points): 6.4 min (bands at 15 k-points) and 16 min (with a search for the band edges over many further k-points) on 16 vCPUs.", "Together these used 11 vCPU-hours."]}}